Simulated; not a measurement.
{"formula": "SrCuRuO5", "space_group": "C2/c", "property": "magnetic ground state among collinear orders", "method": {"name": "r²SCAN", "program": "dft", "known_error": "On oxides and halides that come out as metals without a U in our tests, it told rightly whether a magnet has a net moment or is an antiferromagnet in 25 of 44, and gave moments to 32 of 38 that have no magnetic order. Its competing phases and elements may have used any of our builds. Put on one zero, their energies agreed within 0.13 meV per atom in nine of ten, but about one magnetic run in fifty ended in another state."}, "notes": ["The moments are spins alone, and a site's is that within a sphere whose radius is about 0.4 of its atom's shortest bond. That holds only a third to three quarters of a 4d or 5d ion's spin.", "A label such as O1 counts that element's sites, in the structure's order.", "The polarisation is averaged over about 0.1 eV.", "r²SCAN binds monovalent Cu in oxides too weakly against divalent Cu and the metal, by about 0.1 eV for each Cu atom in our test against measurement. So it makes Cu₂O unstable against CuO and Cu, though the real one is stable.", "Without a U, r²SCAN can turn an insulating oxide or halide with moments into a metal.", "r²SCAN can give a metal moments that are too large, or that the real one lacks, and can choose the wrong order."], "caution": "Some of these results are doubtful; see the notes after them.", "values": {"magnetic_order": "ferrimagnetic", "kind_of_order_is_decided_in_this_method": true, "net_moment_μB_per_formula_unit": 1.0, "magnetisation_T": 0.12, "site_moments_μB": {"Cu": -0.52, "Ru": 1.01, "O1": 0.11, "O2": -0.03, "O3": 0.03}, "spin_polarisation_at_fermi_level_percent": 99, "whole_band_gap_of_the_insulating_spin_eV": 0.42, "list_of_orders": [{"order": "the ground state's order (spins opposed in all of the Cu–Ru pairs at 3.49 Å, all at 3.51 Å and none of the Ru–Ru pairs at 3.62 Å)", "energy_meV_per_magnetic_atom": -63}, {"order": "spins opposed in all of the Cu–Ru pairs at 3.49 Å, half at 3.51 Å and none of the Ru–Ru pairs at 3.62 Å", "energy_meV_per_magnetic_atom": -51}, {"order": "spins opposed in all of the Cu–Ru pairs at 3.49 Å, none at 3.51 Å and none of the Ru–Ru pairs at 3.62 Å", "energy_meV_per_magnetic_atom": -45}, {"order": "spins opposed in half of the Cu–Ru pairs at 3.49 Å, all at 3.51 Å and all of the Ru–Ru pairs at 3.62 Å (0.5 to 1.0 μB on Ru)", "energy_meV_per_magnetic_atom": -36}, {"order": "parallel spins (0.4 μB on Cu and 0.6 μB on Ru)", "energy_meV_per_magnetic_atom": 0}]}, "structure": {"cell": {"a": 6.31, "b": 9.368, "c": 7.227, "beta": 109.31}, "sites": [["Sr", "4e", 0, 0.334, 0.25], ["Cu", "4e", 0, 0.6828, 0.25], ["Ru", "4a", 0, 0, 0], ["O", "4e", 0, 0.0666, 0.25], ["O", "8f", 0.0834, 0.1913, 0.5894], ["O", "8f", 0.1918, 0.4493, 0.9357]], "relaxed_in": "r²SCAN", "starting_structure": "a calculated one from the Alexandria database"}, "ground_state": {"method": "r²SCAN", "program": "dft", "energy_above_hull_meV_per_atom": 100}, "notes_on_the_results": {"notes": ["By their coarse meshes of k-points, the list's energies can be several meV off.", "Spins are opposed in all of the Cu–Ru pairs at 3.48 Å and in all at 3.52 Å. The pairs that O bridges at over 140° are Ru–O–Ru at 3.61 Å (142°), all parallel.", "This is the lowest state found from 12 collinear starts. The list's distances and energies, per Cu or Ru atom, are from rougher runs with fewer k-points, on the structure relaxed from parallel spins. With the two compared states relaxed and with the full k-points, this state lies 66 meV per Cu or Ru atom below parallel spins. The list leaves out further states, from −23 up.", "It is a half-metal, with its gap in the minority spin.", "The ground state leaves out spin–orbit coupling, which is strong on Ru, and can change or remove the moments, and with them the order and any gap."]}}